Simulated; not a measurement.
{"formula": "La8Co2In", "space_group": "C2/m", "property": "altermagnetism and spin splitting", "method": {"name": "r²SCAN", "program": "dft", "known_error": "Its classing of a given order agreed with a second analysis for all 137 antiferromagnets in our tests, so it is as sure as the calculated order and structure."}, "notes": ["These values belong to the calculated collinear order, which may well not be the real one, and another order would have others.", "In the calculated order, spins are opposed in half of the Co–Co pairs at 4.47 Å and in all at 5.13 Å. The real crystal's pattern can be another.", "The remaining notes are on the crystal's structure and ground state.", "r²SCAN puts the magnetic metals Cr, Fe and Co too low in energy beside many of their compounds, so one that has been made can seem unstable, most of all where that element is among its competing phases."], "caution": "The crystal's structure or ground state is in some doubt; see the notes after the results.", "structure": {"cell": {"a": 18.316, "b": 5.133, "c": 7.973, "beta": 118.29}, "sites": [["La", "4i", 0.1013, 0, 0.4911], ["La", "4i", 0.1915, 0, 0.017], ["La", "4i", 0.3183, 0, 0.6852], ["La", "4i", 0.4501, 0, 0.2378], ["Co", "4i", 0.3116, 0, 0.374], ["In", "2a", 0, 0, 0]], "relaxed_in": "r²SCAN", "starting_structure": "a calculated one from the Alexandria database"}, "values": {"is_altermagnet": false, "largest_spin_moment_within_a_sphere_μB": 0.45}, "ground_state": {"method": "r²SCAN", "program": "dft", "energy_above_hull_meV_per_atom": 63, "magnetic_order": "antiferromagnetic"}, "notes_on_the_results": {"notes": ["It isn't an altermagnet, since a translation takes one spin's atoms to the other's, which makes the two spins' bands the same at every k-point. None of the orders that were searched is one.", "The remaining notes are on the crystal's structure and ground state.", "DFT often gives a metal weak moments that the real one lacks, so this one's may not be real.", "Against the structure on which the magnetic orders were first compared, the lowest one's relaxation strains the crystal by up to 11.8% and shifts atoms by up to 0.99 Å."]}}